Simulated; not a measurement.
{"formula": "Pa3NpN7", "space_group": "Cmcm", "property": "magnetic ground state among collinear orders", "method": {"name": "r²SCAN", "program": "dft", "known_error": "On compounds of Ce, Yb and the actinides in our tests, it told rightly whether a magnet has a net moment or is an antiferromagnet in 29 of 41, and gave moments to 30 of 43 that have no magnetic order."}, "notes": ["The moments are spins alone, and a site's is that within a sphere whose radius is about 0.4 of its atom's shortest bond.", "A label such as N2 counts that element's sites, in the structure's order.", "The values with spin–orbit coupling rest on a further run, with no atom moved and the spins started along c. All the others leave it out. A small change in an actinide's spin doesn't show that the coupling matters little.", "Few compounds of Pa have been made, so a missing competing phase is likelier than usual.", "A partly filled 5f shell has several states in r²SCAN, and a calculation can end in one that is up to 0.1 eV per atom above the lowest, with another gap and another ranking of the magnetic orders.", "The moments on neptunium are the spins alone, without the orbital moment, which opposes the spin and is usually as large or larger. The real moments on neptunium, and their order, may be quite different, or they may vanish.", "r²SCAN puts the filled 5f levels of neptunium too high and the empty ones too low, so the real gap may be much wider than r²SCAN's.", "With spin–orbit coupling a gap in r²SCAN is usually too narrow, so it needn't be nearer the real one than the gap without."], "caution": "Some of these results are doubtful; see the notes after them.", "structure": {"cell": {"a": 7.574, "b": 10.757, "c": 7.59}, "sites": [["Pa", "4a", 0, 0, 0], ["Pa", "8g", 0.2347, 0.2613, 0.25], ["Np", "4b", 0, 0.5, 0], ["N", "4c", 0, 0.1346, 0.25], ["N", "4c", 0, 0.4072, 0.25], ["N", "4c", 0, 0.8716, 0.25], ["N", "16h", 0.2188, 0.3755, 0.5241]], "relaxed_in": "r²SCAN", "starting_structure": "a calculated one from the Alexandria database"}, "values": {"magnetic_order": "ferromagnetic", "kind_of_order_is_decided_in_this_method": false, "net_moment_μB_per_formula_unit": 1.0, "magnetisation_T": 0.075, "site_moments_μB": {"Np": 1.07, "N2": -0.06, "N4": -0.05}, "with_spin_orbit": {"sizes_of_spin_moments_μB": {"Np": 0.94}, "net_spin_moment_μB_per_formula_unit": 0.92}, "without_it_on_the_same_k_points": {"sizes_of_spin_moments_μB": {"Np": 1.07}, "net_spin_moment_μB_per_formula_unit": 1.0}, "list_of_orders": [{"order": "spins opposed in none of the Np–Np pairs at 3.79 Å and half at 6.58 Å", "energy_meV_per_magnetic_atom": -0.6}, {"order": "spins opposed in none of the Np–Np pairs at 3.79 Å and all at 6.58 Å", "energy_meV_per_magnetic_atom": -0.5}, {"order": "parallel spins", "energy_meV_per_magnetic_atom": 0}, {"order": "spins opposed in half of the Np–Np pairs at 3.79 Å and all at 6.58 Å", "energy_meV_per_magnetic_atom": 4.5}, {"order": "spins opposed in all of the Np–Np pairs at 3.79 Å and all at 6.58 Å", "energy_meV_per_magnetic_atom": 9.1}]}, "ground_state": {"method": "r²SCAN", "program": "dft", "energy_above_hull_meV_per_atom": 6}, "notes_on_the_results": {"notes": ["By their coarse meshes of k-points, the list's energies can be several meV off.", "The magnetic order is undecided, since the lowest states are too close to rank with confidence. One of them has opposed spins and no net moment, and the values are for another.", "No state is clearly lower than this one, of those found from ten collinear starts. The list's distances and energies, per Np, are from rougher runs with fewer k-points, on the structure relaxed from parallel spins. With the full k-points, and relaxed only where that promised a gain, the best other state lies 0.6 meV per Np lower. That is so slight that parallel spins are shown by convention. In the rougher runs, an opposed order at −0.5 meV per Np has a gap in r²SCAN that is 0.09 eV wider than parallel spins'. The list leaves out further states, from +4.6 up."]}}